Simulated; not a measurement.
{"formula": "InAlF4", "space_group": "P4/mmm", "property": "spin–orbit splittings at the band edges", "method": {"name": "r²SCAN with spin–orbit coupling", "program": "dft", "known_error": "In our tests on 11 semiconductors with no atom heavier than tellurium, r²SCAN's split-off energies were typically 5% under the measured ones (in Carrier and Wei, arXiv:cond-mat/0403409), while its gaps are usually too narrow, and its spin splittings have had only one test against measurement (Sakano et al., arXiv:1205.3005)."}, "notes": ["The bands, and so the gap, were made self-consistent with spin–orbit coupling, with no atom moved.", "The crystal has an inversion, which with time reversal keeps every level twofold, so no band's spins are split.", "The remaining notes are on the crystal's structure and ground state.", "The gap of a halide in r²SCAN is typically 25 to 35% too narrow, by our tests."], "caution": "The crystal's structure or ground state is in some doubt; see the notes after the results.", "structure": {"cell": {"a": 3.636, "c": 6.336}, "sites": [["In", "1a", 0, 0, 0], ["Al", "1d", 0.5, 0.5, 0.5], ["F", "2e", 0, 0.5, 0.5], ["F", "2h", 0.5, 0.5, 0.2197]], "relaxed_in": "r²SCAN", "starting_structure": "a calculated one from the Alexandria database"}, "values": {"r²SCAN_gap_without_the_coupling_eV": 3.5, "r²SCAN_gap_with_the_coupling_eV": 3.48, "valence_top_at": "M", "conduction_bottom_at": "X", "valence_spin_splitting_meV": 0, "valence_spin_splitting_coefficient_α_eV_Å": 0, "conduction_spin_splitting_meV": 0, "conduction_spin_splitting_coefficient_α_eV_Å": 0}, "ground_state": {"method": "r²SCAN", "program": "dft", "energy_above_hull_meV_per_atom": 43, "magnetic_order": "none"}, "notes_on_the_results": {"notes": ["Without the coupling, neither edge is a threefold level that lies clear of the other bands, so no split-off energy is given.", "The remaining notes are on the crystal's structure and ground state.", "Another structure of this formula, one built by analogy with a form of TlAlF₄, in space group Imma, lies 22 meV per atom below the crystal."]}, "run_times": {"this_property": ["r²SCAN+SOC single point with band energies (6 atoms, 100 k-points, with a search for the band edges over many further k-points): 5 s on 16 vCPUs (AMD EPYC)."]}}